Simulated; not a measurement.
{"formula": "BaFeRuAs2", "space_group": "I-4m2", "property": "magnetocrystalline anisotropy and orbital moments", "method": {"name": "r²SCAN with spin–orbit coupling, in the projected form, by second variation, summed by tetrahedra", "program": "dft", "known_error": "On 20 ferromagnetic metals in our tests, given their measured structures and orders, it had the measured easy direction for 16 and the anisotropy constant within a factor of two for 10, but another order can reverse its sign. r²SCAN has no unique form for spins that can tilt. On 60 random magnets with small cells, in the DFT code but with smearing, older PAW data and coarser k-meshes, the spin–orbit part in its multicollinear form, which we trust less, differed from the projected form's by a median of 21%, and had the other sign for 6. In the projected form, second variation came within 10% of self-consistent runs for 56 of the 58 of those that had both."}, "notes": ["In the calculated order, spins are opposed in all of the Fe–Fe pairs at 4.03 Å and in none at 5.69 Å. The real crystal's pattern can be another.", "The anisotropy is for 0 K, and includes the dipolar energy. We haven't tested the orbital moments against measurements.", "The remaining notes are on the crystal's structure and ground state.", "r²SCAN puts the magnetic metals Cr, Fe and Co too low in energy beside many of their compounds, so one that has been made can seem unstable, most of all where that element is among its competing phases.", "r²SCAN can give a metal moments that are too large, or that the real one lacks, and can choose the wrong order."], "values": {"anisotropy_constant_MJ_per_m3": 0.38, "anisotropy_energy_meV_per_magnetic_atom": 0.25, "easy_axis": "[1 −1 0]", "hard_axis": "c", "direction_is_clear_of_the_k_point_error": true, "orbital_moments_μB": {"spins along [1 −1 0]": {"Fe": 0.074, "Ru": 0.008}, "spins along [110]": {"Fe": 0.074, "Ru": -0.005}}}, "structure": {"cell": {"a": 4.025, "c": 13.068}, "sites": [["Ba", "2a", 0, 0, 0], ["Fe", "2c", 0, 0.5, 0.25], ["Ru", "2d", 0, 0.5, 0.75], ["As", "4e", 0, 0, 0.3538]], "relaxed_in": "r²SCAN", "starting_structure": "a calculated one from the Materials Project"}, "ground_state": {"method": "r²SCAN", "program": "dft", "energy_above_hull_meV_per_atom": 58, "magnetic_order": "antiferromagnetic"}, "notes_on_the_results": {"notes": ["Spin–orbit coupling is added to the collinear state by second variation. In r²SCAN the spin moments within atomic spheres are Fe ±2.75 μB.", "The easiest direction is [1 −1 0]. Spins along [110] cost 0.252 meV per magnetic atom more, and along c, the hardest, 0.865. The barrier between the first two is K = 0.381 MJ/m³, to within about 0.023 from the k-points and how they are summed. The order has less symmetry than the crystal, and this is for the domain whose spins are reversed by the shortest step along [1 −1 1] and kept by that along [111].", "In meV per magnetic atom, the energy along [110] less that along [1 −1 0] is made of +0.221 from spin–orbit coupling in second variation with smearing, +0.030 from removing the smearing and +0.001 from the dipolar fields between the atoms (without a sample's shape). Half the change in each element's spin–orbit energy is Ba +0.019, Fe +0.003, Ru +0.108, As +0.075. That splits what two elements cause together equally between them, and would add up to the first part if second order were exact.", "Orbital moments are means over a site's atoms, projected on orthogonalised (Löwdin) atomic orbitals, in second variation, and positive where parallel to the atom's spin.", "The dipolar part is summed over the spin density of the run without spin–orbit coupling. It leaves out each atom's field on itself, taking an atom to be all the points that lie nearest to it.", "In its projected form, r²SCAN sees the spin density only along the direction that is being tested, so a tilt of the spins away from that direction has no exchange field.", "The finest k-mesh has 2,048 points. The directions' energies are summed on it by tetrahedra, which have no smearing but converge more slowly with the k-mesh. The density, the spin and orbital moments and the elements' shares have a Gaussian smearing of 0.1 eV. The PAW data and the cutoff, of 561 eV, are the defaults of the DFT code."]}, "run_times": {"this_property": ["r²SCAN single point (10 atoms, 256 k-points, spin-polarised): 19 s on 8 vCPUs (Intel Xeon).", "NumPy and SciPy, dipolar sum over the spin density: 2 s on 8 vCPUs (Intel Xeon).", "r²SCAN single point with force-theorem magnetic anisotropy, continued from the converged state, 2 runs (10 atoms, 256 k-points, spin-polarised): 84 s and 5.1 min (2,048-point k-mesh for the non-self-consistent bands) on 8 vCPUs (Intel Xeon).", "Together these used 55 vCPU-minutes."]}}